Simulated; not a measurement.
{"material": "amorphous Si oxynitride with 85% N", "nominal_atomic_percent": {"N": 49.64, "O": 8.76, "Si": 41.61}, "how_its_cells_were_made": "The learned potential PET-MAD-S 1.6 cooled 6 melts of about 100 atoms (starting temperature 3700 to 4200 K) at 81 to 92 K/ps, with its pressure corrected to DFT's, to 45% of their starting temperature, and then to 300 K in a few ps. VASP, in r²SCAN+rVV10 without spin, then relaxed each glass's atoms and volume at 0 K. Springs kept the hot anions from pairing. So fast a quench leaves more disorder than a real glass has, and the composition may really crystallise or unmix.", "cell": "Number 3 of 6. One cell's values scatter about the glass's.", "atoms_in_the_cell": {"N": 50, "O": 9, "Si": 42}, "structure": {"method": "A learned potential's quench, last relaxed in r²SCAN+rVV10 by our DFT code.", "cubic_cell_side_angstrom": 10.463, "positions_angstrom": {"N": [[3.88, 1.51, 5.6], [3.99, 8.85, 6.08], [5.23, 0.42, 7.67], [2.79, 7.69, 8.66], [0.17, 8.6, 8.02], [0.88, 5.44, 9.21], [7.34, 0.68, 2.74], [7.76, 5.01, 5.58], [3.33, 5.21, 7.66], [2.39, 4.03, 5.31], [8.65, 5.59, 9.6], [0.24, 5.11, 1.42], [9.73, 3.08, 5.7], [9.07, 6.86, 1.73], [2.52, 9.71, 2.79], [7.64, 9.71, 7.11], [1.24, 8.69, 0.35], [4.09, 8.15, 0.88], [10.33, 5.73, 4.27], [9.52, 9.42, 2.04], [4.56, 3.74, 9.72], [9.64, 3.31, 8.53], [10.4, 0.98, 6.77], [5.46, 3.59, 4.3], [4.98, 8.11, 3.53], [8.99, 2.16, 0.62], [5.81, 6.05, 0.05], [8.77, 8.72, 9.93], [9.14, 0.73, 4.36], [4.35, 4.77, 2.1], [6.84, 8.26, 1.55], [1.42, 1.45, 4.36], [2.85, 5.61, 0.05], [5.98, 2.57, 1.61], [0.92, 7.69, 3.09], [3.35, 2.24, 3.07], [7.71, 8.72, 4.17], [2.27, 10.04, 7.18], [6.21, 5.41, 7.99], [7.94, 3.24, 3.49], [7.04, 3.43, 9.67], [5.92, 0.88, 10.31], [9.99, 5.64, 6.96], [8.16, 7.39, 7.34], [6.26, 7.38, 5.84], [0.89, 0.71, 1.76], [6.08, 8.68, 9.33], [1.36, 2.97, 0.18], [6.74, 1.56, 5.61], [1.87, 7.0, 6.05]], "O": [[5.22, 3.24, 7.06], [8.03, 1.61, 8.04], [7.93, 4.53, 1.37], [0.25, 0.22, 9.28], [4.15, 6.13, 5.24], [3.59, 10.01, 9.65], [6.78, 6.02, 3.36], [10.04, 8.09, 5.56], [4.83, 10.43, 2.16]], "Si": [[8.56, 10.0, 3.29], [9.92, 5.0, 8.52], [6.05, 0.79, 1.62], [0.93, 9.26, 2.04], [4.75, 4.39, 8.09], [2.88, 8.59, 10.15], [9.51, 4.81, 5.49], [5.69, 2.63, 10.29], [5.16, 10.19, 9.25], [7.8, 2.97, 1.79], [9.51, 2.33, 7.2], [4.03, 9.02, 2.41], [2.87, 5.44, 5.99], [4.73, 7.64, 5.15], [6.95, 5.18, 9.52], [10.42, 1.53, 5.11], [7.02, 6.11, 6.7], [9.11, 5.47, 0.8], [2.46, 6.01, 8.9], [0.31, 1.9, 0.76], [4.62, 3.35, 2.78], [10.45, 6.31, 2.62], [0.73, 7.2, 4.73], [10.45, 9.06, 9.68], [7.71, 1.68, 4.17], [7.54, 8.49, 5.87], [8.52, 8.33, 1.16], [1.41, 4.63, 0.25], [4.38, 5.07, 0.51], [6.92, 4.58, 4.13], [0.7, 10.29, 7.69], [9.91, 7.39, 7.05], [2.63, 8.31, 7.03], [5.69, 7.73, 0.33], [3.84, 0.08, 6.55], [7.65, 8.65, 8.56], [2.18, 0.97, 2.86], [6.84, 0.73, 7.09], [5.28, 2.52, 5.63], [6.61, 7.66, 3.19], [2.7, 2.53, 4.73], [8.45, 2.58, 9.5]]}}, "density": {"method": "The volume that VASP's r²SCAN+rVV10 gave after the learned potential's quench.", "known_error": "It was 4% from the measured density (root mean square) in 45 oxide glasses and dense films.", "g_per_cm3": 2.93}, "thermal_conductivity": {"method": "Calculated by the harmonic theory of Allen and Feldman, in r²SCAN+rVV10 without spin, by our plane-wave PAW DFT code. That relaxed the cell's atoms again at its volume, to 0.003 eV/Å, and found its force constants by perturbation theory, at 500 eV and Γ. They were interpolated to 4×4×4 wavevectors, with the long-ranged forces of the Born charges. A mode's diffusivity sums its couplings to the others by the heat flux, and we gave that sum's delta function a Gaussian's standard deviation of 1.8 meV, which is four spacings of the lower half of the modes. The modes have Bose–Einstein statistics, and the structure is frozen at every temperature. Anharmonicity, the long free paths of sound waves, any electrons' heat and a film's interfaces are left out.", "known_error": "It usually reads low, and it failed its check on films. For about 55 bulk oxide glasses at room temperature, it gave a median 0.8 of the measured value, and 0.65 to 1.1 for eight in ten. About a quarter of those were measured as diffusivities, which we multiplied by our own heat capacities. For 19 oxide and nitride films the median was 0.8 too, but that range was 0.5 to 1.6, and it predicted the changes between one laboratory's films no better than assuming none. In–Zn and In–Ga–Zn oxides read 0.45 to 0.75, and no oxide of Hf or Zr could be checked. Other temperatures are nearly unchecked, and the cold values can be much lower still, as Si₃N₄'s was at 100 K.", "cautions": ["Some of these results are doubtful; see the notes after them."], "at_300_k_w_per_m_k": 1.41, "along_x_y_and_z_at_300_k_w_per_m_k": [1.33, 1.31, 1.58], "by_temperature_w_per_m_k": {"100 K": 0.498, "150 K": 0.819, "200 K": 1.07, "250 K": 1.26, "300 K": 1.41, "400 K": 1.6, "500 K": 1.72, "600 K": 1.8}, "notes_on_the_results": {"cautions": ["In this cell, halving or doubling the Gaussian changes the value at 100 K by 15%."]}}, "dielectric_response": {"method": "Perturbation theory in r²SCAN+rVV10 by our DFT code, on a shifted 2×2×2 mesh, with the ions' part from the harmonic modes at Γ. One soft mode can dominate that part in a cell.", "known_error": "These weren't themselves checked against measurements. In 356 oxide cells both constants were a median 2% above those of a method in VASP, whose static constant erred by about 25% against measured oxides. That one was 1.6 to 1.8 times too high for five of nine films with much La or Zr, and only 0.4 to 0.6 of the four highest measured constants, those of Nb₂O₅, SrTa₂O₆, LaLuO₃ and a bismuth borate.", "electronic_dielectric_constant": 3.82, "static_dielectric_constant": 7.75, "mean_born_charges_e": {"N": -2.39, "O": -2.05, "Si": 3.29}}, "run_times": ["r²SCAN+rVV10 relaxation, perturbation theory with a field and Allen–Feldman sums in our DFT code (101 atoms): 341 s on 16 vCPUs (AMD EPYC)."]}